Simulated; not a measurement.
{"formula": "C16H22La2O14P4", "space_group": "P-1", "property": "Bader charges", "method": {"name": "r²SCAN+rVV10, with Bader's analysis of the density", "program": "our DFT code", "known_error": "In our tests on over 100 crystals, our DFT code's and VASP's mean charges of an element differed by 0.01 e in the median, and by about 0.3 e at most, in perchlorates, where our DFT code's match a calculation with all the electrons."}, "notes": ["Sites are numbered by element in the order of the structure's list, and are given only where an element's atoms differ by 0.05 e or more.", "A Bader charge is not an oxidation state: in a salt it's usually smaller, and in an alloy it also counts how the atoms share the space.", "Our own script averages the atoms' charges, and gives any maximum of the density on a bond between two like atoms of a non-metal or metalloid to those atoms.", "The remaining notes are on the crystal's structure and ground state.", "The gap in r²SCAN+rVV10 is typically 20 to 30% too narrow, by our tests."], "structure": {"cell": {"a": 5.675, "b": 9.578, "c": 11.739, "alpha": 104.57, "beta": 96.38, "gamma": 105.55}, "sites": [["La", "2i", 0.141, 0.3206, 0.4975], ["H", "2i", 0.0302, 0.4963, 0.1606], ["H", "2i", 0.0538, 0.2695, 0.8467], ["H", "2i", 0.0988, 0.3287, 0.1626], ["H", "2i", 0.199, 0.64, 0.0407], ["H", "2i", 0.2454, 0.1627, 0.7922], ["H", "2i", 0.2867, 0.8577, 0.04], ["H", "2i", 0.3283, 0.9816, 0.8809], ["H", "2i", 0.3696, 0.8783, 0.668], ["H", "2i", 0.3728, 0.7132, 0.6576], ["H", "2i", 0.4564, 0.8342, 0.3225], ["H", "2i", 0.4632, 0.6874, 0.8922], ["C", "2i", 0.0271, 0.0737, 0.9098], ["C", "2i", 0.0616, 0.1533, 0.8151], ["C", "2i", 0.1589, 0.9192, 0.0226], ["C", "2i", 0.1846, 0.9908, 0.9334], ["C", "2i", 0.1835, 0.4497, 0.1738], ["C", "2i", 0.3329, 0.5791, 0.0231], ["C", "2i", 0.3495, 0.4746, 0.0854], ["C", "2i", 0.4799, 0.6048, 0.9388], ["P", "2i", 0.1591, 0.9385, 0.3247], ["P", "2i", 0.325, 0.5327, 0.3303], ["O", "2i", 0.0793, 0.8532, 0.4128], ["O", "2i", 0.1056, 0.5256, 0.3975], ["O", "2i", 0.1892, 0.1058, 0.3609], ["O", "2i", 0.2626, 0.776, 0.6577], ["O", "2i", 0.422, 0.9223, 0.299], ["O", "2i", 0.4744, 0.436, 0.3726], ["O", "2i", 0.4958, 0.3076, 0.6445]], "relaxed_in": "r²SCAN+rVV10", "starting_structure": "a measured one from the Crystallography Open Database"}, "values": {"mean_charges_e": {"La": 2.32, "H": 0.22, "C": -0.19, "P": 3.65, "O": -1.49}, "charges_of_unlike_sites_e": {"H1": 0.05, "H2": 0.04, "H3": 0.08, "H4": 0.04, "H5": 0.07, "H6": 0.04, "H7": 0.06, "H8": 0.63, "H9": 0.64, "H10": 0.67, "H11": 0.06, "C1": -0.01, "C2": -0.66, "C3": -0.06, "C4": -0.04, "C5": -0.68, "C6": -0.05, "C7": -0.01, "C8": -0.04, "O1": -1.54, "O2": -1.54, "O3": -1.54, "O4": -1.26, "O5": -1.48, "O6": -1.55, "O7": -1.54}, "mean_basin_volumes_Å3": {"La": 18.3, "H": 5.0, "C": 10.7, "P": 3.5, "O": 17.7}}, "ground_state": {"method": "r²SCAN+rVV10", "program": "our DFT code", "energy_above_hull_meV_per_atom": 94, "magnetic_order": "none"}, "run_times": {"this_property": ["Our DFT code, r²SCAN+rVV10 single point with Bader charges (58 atoms, 84 k-points): 58 s on 16 vCPUs (AMD EPYC)."]}}